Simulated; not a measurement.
{"formula": "Ba6AuN3", "space_group": "P2_1/m", "property": "electric field gradients and quadrupole couplings", "method": {"name": "r²SCAN+rVV10", "program": "dft", "known_error": "These runs use the DFT code's usual PAW data, as the ground state did."}, "notes": ["The gradients are for atoms at rest. Vzz is the tensor's principal value of largest size. A coupling is the size of eQVzz/h, for the isotope's tabulated quadrupole moment Q (Stone, IAEA, INDC(NDS)-0833, 2021). A site's number counts its element's sites in the structure's order.", "Spin–orbit coupling is left out, which can move the gradients at and beside Au. In our tests it moved some heavy elements' by next to nothing, and Bi's in Bi₂Se₃ by over half.", "The gradients are those of the magnetic state, whose order, uneven filling of the orbitals or slight distortion can give a site a gradient or an asymmetry that the structure's symmetry forbids. Where it makes a site's atoms differ, the largest is given. An NQR line leaves out the hyperfine field of that order, which would split it."], "caution": "Some of these results are doubtful; see the notes after them.", "values": {"sites": {"Ba1": {"Vzz_1e21_V_per_m2": -6.55, "asymmetry": 0.25, "isotope": "137Ba", "quadrupole_coupling_size_MHz": 37.4, "highest_NQR_line_MHz": 18.9}, "Ba2": {"Vzz_1e21_V_per_m2": -6.84, "asymmetry": 0.04, "isotope": "137Ba", "quadrupole_coupling_size_MHz": 39.0, "highest_NQR_line_MHz": 19.5}, "Ba3": {"Vzz_1e21_V_per_m2": 1.82, "asymmetry": 0.35, "isotope": "137Ba", "quadrupole_coupling_size_MHz": 10.4, "highest_NQR_line_MHz": 5.31}, "Ba4": {"Vzz_1e21_V_per_m2": -6.13, "asymmetry": 0.16, "isotope": "137Ba", "quadrupole_coupling_size_MHz": 35.0, "highest_NQR_line_MHz": 17.6}, "Ba5": {"Vzz_1e21_V_per_m2": -6.89, "asymmetry": 0.02, "isotope": "137Ba", "quadrupole_coupling_size_MHz": 39.3, "highest_NQR_line_MHz": 19.6}, "Ba6": {"Vzz_1e21_V_per_m2": 8.13, "asymmetry": 0.94, "isotope": "137Ba", "quadrupole_coupling_size_MHz": 46.4, "highest_NQR_line_MHz": 26.4}, "Au": {"Vzz_1e21_V_per_m2": 15.8, "asymmetry": 0.21, "Vzz_axis": "at 38° to its shortest bond (to Ba)", "isotope": "197Au", "quadrupole_coupling_size_MHz": 209, "highest_NQR_line_MHz": 105}, "N1": {"Vzz_1e21_V_per_m2": -0.37, "asymmetry": 0.51, "isotope": "14N", "quadrupole_coupling_size_MHz": 0.184, "highest_NQR_line_MHz": 0.161}, "N2": {"Vzz_1e21_V_per_m2": 2.2, "asymmetry": 0.89, "isotope": "14N", "quadrupole_coupling_size_MHz": 1.09, "highest_NQR_line_MHz": 1.06}, "N3": {"Vzz_1e21_V_per_m2": 0.31, "asymmetry": 0.11, "isotope": "14N", "quadrupole_coupling_size_MHz": 0.153, "highest_NQR_line_MHz": 0.119}}}, "structure": {"cell": {"a": 11.379, "b": 3.948, "c": 14.644, "beta": 107.24}, "sites": [["Ba", "2e", 0.0128, 0.25, 0.2796], ["Ba", "2e", 0.1449, 0.25, 0.5501], ["Ba", "2e", 0.4717, 0.25, 0.2277], ["Ba", "2e", 0.6327, 0.25, 0.0727], ["Ba", "2e", 0.697, 0.25, 0.6168], ["Ba", "2e", 0.8152, 0.25, 0.8875], ["Au", "2e", 0.1172, 0.25, 0.9128], ["N", "2e", 0.2381, 0.25, 0.2518], ["N", "2e", 0.5381, 0.25, 0.8915], ["N", "2e", 0.9183, 0.25, 0.5805]], "relaxed_in": "r²SCAN+rVV10", "starting_structure": "a calculated one from the Alexandria database"}, "ground_state": {"method": "r²SCAN+rVV10", "program": "dft", "energy_above_hull_meV_per_atom": 39, "magnetic_order": "ferromagnetic", "kind_of_order_is_decided_in_this_method": false}, "notes_on_the_results": {"notes": ["By Löwdin's projections in the DFT code, Au's d orbitals hold 9.75 electrons, and dxy + dx²−y² − (dxz + dyz)/2 − dz² is +0.02, with z along the axis of Vzz. These counts move charge from anions to cations, so they compare only between sites with like neighbours, and to about 0.03 electron. A positive imbalance makes Vzz more positive, but uneven p orbitals, which aren't counted, often outweigh it.", "The gradient at Au is less sure than the known error says. Those of linear gold(I) were 11 to 38% too small, and those of square-planar gold(III) up to 1.9 mm/s off, most of all where the measured one is near zero.", "At Ba1, Ba2, Ba3, Ba4, Ba5, Ba6, N1, N2 and N3, a coarser mesh of k-points may change the gradient by up to a quarter, or by 0.04 × 10²¹ V/m² where it is small.", "Where the asymmetry is near 1, Vzz's sign and axis say little.", "The remaining notes are on the crystal's structure and ground state.", "The magnetic order is undecided, since no order with opposed spins was tried. DFT often gives a metal weak moments that the real one lacks, so this one's may not be real."]}, "run_times": {"this_property": ["r²SCAN+rVV10 single point with electric field gradients (20 atoms, 320 k-points, spin-polarised): 6.0 min on 16 vCPUs (Intel Xeon).", "r²SCAN+rVV10 single point with electric field gradients on a coarser k-mesh as a check (20 atoms, 160 k-points, spin-polarised): 2.1 min on 16 vCPUs (Intel Xeon).", "r²SCAN+rVV10 single point (20 atoms, 160 k-points, spin-polarised): 2.3 min on 16 vCPUs (AMD EPYC).", "Together these used 2.8 vCPU-hours."]}}